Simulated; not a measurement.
{"kind": "a ferroelectric domain wall's energy and its barrier to moving", "material": "BN", "phase": "wurtzite (P6₃mc), whose non-polar parent has flat hexagonal layers. That phase is assumed, and needn't be the stable one, nor switch in practice", "condition": "a bulk crystal strained across its polar axis, by +2% in both directions, with c relaxed, as in a film", "wall": "180° wall on (11-20), the armchair inversion boundary", "method": "Plane-wave PAW DFT at 0 K, with no applied field and no zero-point energy, in our DFT code, whose builds are named with the runs below. The main method is r²SCAN+rVV10, on whose forces the structures were relaxed. The periodic cell has 60 sites and two walls, and is 19 Å long. Its first two vectors are the single domain's, and its third was free, under that domain's own stress, so that the energies are enthalpies. The two domains were joined at a plane and relaxed, from 3 starts. The learned potential PET-MAD then relaxed 15 shaken or shifted copies of one wall, and found no other low form that passed our tests. The step is a climbing elastic band of 7 images, on which one wall moves by 1.30 Å to its next like place, everywhere at once. PET-MAD relaxed 4 starting paths, and DFT 1 of them, with steps that the potential proposed. All that was done again in r²SCAN and PBEsol, each from its own relaxed crystal. The values in LDA and HSE06 are single points on the main method's structures, stretched to each one's own lattice, which tend to agree better than separate relaxations would. Our DFT code's energies are on a 5×4×1 k-mesh through Γ, where the relaxations had it shifted, at a cutoff of 540 eV (510 in HSE06). Its search for lower electronic states was on for each of those points, which were closed shells, without spin. A real wall moves far more easily, by small nuclei and with the help of heat.", "numerical_checks": "In a few early wurtzites and PbTiO₃, VASP's wall energies and barriers on the same structures lay within 3% of these. In 19 walls a search three times as wide changed no energy by over 0.1%, and lowered no barrier by over 3.4 mJ/m² (7%). In short cells of 17 wurtzites and PbTiO₃ the RPA's wall energies lay 3 to 14% over r²SCAN's, and its barriers within 9%. In AgI, CuI and CuBr its energies were 25 to 290% higher, and its barriers up to 41%. In nine fluorites its energies lay within 3%, but for the Pbca wall's, which were about 10 mJ/m² (35 to 71%) lower, and its barriers were up to 54% higher. In longer cells GaN's values moved by under 1%, and the energy and barrier of PbTiO₃'s 90° wall by 1.5 and 11%.", "series": ["The 180° wall on (11-20), the armchair inversion boundary, in bulk BN that is strained across its polar axis, changing the biaxial strain"], "lab_check": "No measured barrier or binding energy was found, nor any directly measured wall energy, so those are unchecked. The main method met five of six marks on walls' structure and gap, which were set beforehand. At GaN's (10-10) wall one domain's Ga layers lie 7.5 pm along c from the other's N layers, against a measured 8 ± 1 (7% less), and the wall expands by 4.7 pm, against 0 ± 4, which is the miss (1.7% of the planes' spacing; Labat et al., doi:10.1021/acsnano.5b03857). That plane is lower than (11-20), as is seen. The gap there is unchanged within 0.4%, where luminescence suggests a fall of 0.55% (arXiv:1607.04036). That met its mark only barely, so small changes of a gap shouldn't be trusted. In GaN with 31% Sc, the steps between facing columns are 2% larger for the metals, and 15% smaller for N, than those imaged in a film that its authors modelled at that share (arXiv:2312.08645).", "doubts": ["Some of these results are doubtful; see the notes after them."], "wall_energy_mJ_per_m2": {"r²SCAN+rVV10": 870.3, "r²SCAN": 845.0, "PBEsol": 854.9, "LDA": 906.3, "HSE06": 857.1}, "barrier_to_one_step_mJ_per_m2": {"r²SCAN+rVV10": 943.6, "r²SCAN": 943.9, "PBEsol": 913.3, "LDA": 953.9, "HSE06": 982.9}, "agreement": "The methods agree on the sign of the wall's energy, and span 7% of the largest value. The methods agree on the sign of the barrier, and span 7% of the largest value.", "frame": "The wall lies in the xy plane, with the domain A above it and B below, and a step moves it upwards, so that B grows. From the non-polar parent, A's cations are shifted against its anions towards +x, and B's towards −x, and at a 90° wall both towards +z as well. A row is a line of atoms along x.", "in_r²SCAN+rVV10": {"single_domain": {"lattice_Å": {"a": 2.593, "c": 4.196}, "tensile_stress_GPa": {"a": 20.2, "c": 0.0}, "change_of_polarisation_as_the_wall_passes_by_Berry_phases_µC_per_cm2": 414.2}, "expansion_across_the_wall_pm": 3, "offset_of_A's_cation_lattice_from_B's_along_x_and_y_pm": [67, 0], "rows_across_the_wall": {"columns": "element, height above the wall (Å), shift along x (Å) from the middle of its three anions in the basal plane and the two along c", "rows": ["B -4.5 -0.526", "B -4.5 -0.526", "B -3.2 -0.527", "B -3.2 -0.527", "B -1.9 -0.531", "B -1.9 -0.531", "B -0.6 -0.456", "B -0.6 -0.456", "B 0.6 0.456", "B 0.6 0.456", "B 1.9 0.531", "B 1.9 0.531", "B 3.2 0.527", "B 3.2 0.527", "B 4.5 0.526", "B 4.5 0.526"]}, "bonds_and_charges": {"about": "An ion's neighbours are the counter-ions within 1.27 times the mean of its three shortest bonds.", "in_a_domain": {"B": {"ions_by_number_of_neighbours": {"4": 2}, "shortest_mean_longest_bond_Å": [1.572, 1.583, 1.587], "least_and_most_Bader_charge": [2.25, 2.25]}, "N": {"least_and_most_Bader_charge": [-2.25, -2.25]}}, "within_2.9_Å_of_the_wall": {"B": {"ions_by_number_of_neighbours": {"4": 8}, "shortest_mean_longest_bond_Å": [1.551, 1.576, 1.603], "least_and_most_Bader_charge": [2.26, 2.26]}, "N": {"least_and_most_Bader_charge": [-2.27, -2.26]}}, "the_same_at_the_top_of_the_step": {"B": {"ions_by_number_of_neighbours": {"3": 1, "4": 9}, "shortest_mean_longest_bond_Å": [1.52, 1.572, 1.598], "least_and_most_Bader_charge": [2.25, 2.28]}, "N": {"least_and_most_Bader_charge": [-2.3, -2.2]}}}, "step": {"wall's_area_in_the_cell_Å2": 18.8, "images'_energies_meV": [0, 252, 901, 1109, 743, 1109, 876, 237, 0], "share_of_the_step's_dipole_by_formal_charges": [0.0, 0.08, 0.21, 0.31, 0.5, 0.69, 0.8, 0.92, 1.0], "furthest_move": "B, by 0.67 Å", "order": "The cell's 2 moving rows go one after another.", "field_that_would_tilt_every_image_below_the_start_to_first_order_MV_per_cm": 68.0}}, "in_r²SCAN": {"lattice_Å": {"a": 2.595, "c": 4.199}, "tensile_stress_GPa": {"a": 20.1, "c": 0.0}, "change_of_polarisation_as_the_wall_passes_by_Berry_phases_µC_per_cm2": 413.5}, "in_PBEsol": {"lattice_Å": {"a": 2.592, "c": 4.194}, "tensile_stress_GPa": {"a": 19.7, "c": 0.0}, "change_of_polarisation_as_the_wall_passes_by_Berry_phases_µC_per_cm2": 413.5}, "band_edges": {"about": "On the k-mesh, with the potentials lined up in the middles of the domains.", "r²SCAN+rVV10": {"gap_of_a_single_domain_eV": 5.8, "gap_of_the_cell_with_walls_eV": 5.766, "shifts_of_its_valence_and_conduction_edges_eV": [-0.03, -0.06]}, "HSE06": {"gap_of_a_single_domain_eV": 6.627, "gap_of_the_cell_with_walls_eV": 6.604, "shifts_of_its_valence_and_conduction_edges_eV": [-0.03, -0.06]}}, "structure_in_r²SCAN+rVV10": {"about": "The atoms within 5.5 Å of the plane where the domains were joined, in Å.", "cell": [[4.196, 0.0, 0.0], [0.0, 4.491, 0.0], [0.0, 2.245, 19.512]], "atoms": ["B -0.259 3.667 -4.551", "B 1.839 0.675 -4.551", "N 0.267 0.674 -4.551", "N 2.365 3.669 -4.551", "B -0.259 1.423 -3.256", "B 1.838 2.920 -3.256", "N 0.267 2.920 -3.255", "N 2.364 1.423 -3.255", "B -0.260 3.670 -1.952", "B 1.837 0.672 -1.952", "N 0.271 0.670 -1.954", "N 2.369 3.672 -1.954", "B -0.263 1.447 -0.692", "B 1.835 2.895 -0.692", "N 0.274 2.902 -0.690", "N 2.372 1.440 -0.690", "B 0.410 3.692 0.698", "B 2.508 0.650 0.698", "N -0.126 0.657 0.696", "N 1.972 3.686 0.696", "B 0.408 1.425 1.958", "B 2.506 2.918 1.958", "N -0.123 2.915 1.960", "N 1.975 1.427 1.960", "B 0.407 3.668 3.262", "B 2.505 0.674 3.262", "N -0.119 0.675 3.261", "N 1.979 3.668 3.261", "B 0.407 1.422 4.557", "B 2.504 2.920 4.557", "N -0.120 2.919 4.556", "N 1.978 1.423 4.556"]}, "notes_on_the_results": {"doubts": ["In PBEsol: The band didn't fully converge, and the largest force at its top is 0.03 eV/Å."]}, "run_times": ["r²SCAN+rVV10 relaxation of the unit cell in our DFT code, with starts or steps proposed by the learned potential PET-MAD, and its Berry phases, 2 runs (4 atoms): 29 to 35 s each on 8 vCPUs (AMD EPYC).", "r²SCAN+rVV10 relaxations and elastic bands of a clean wall in our DFT code, with starts or steps proposed by the learned potential PET-MAD (60 atoms): 266 s on 16 vCPUs (AMD EPYC).", "r²SCAN+rVV10 single points in our DFT code, with a search for lower electronic states (60 atoms): 26 s on 16 vCPUs (AMD EPYC).", "LDA relaxation of the unit cell in our DFT code, with starts or steps proposed by the learned potential PET-MAD, and its Berry phases, 2 runs (4 atoms): 23 to 35 s each on 8 vCPUs (AMD EPYC).", "LDA single points in our DFT code, with a search for lower electronic states (60 atoms): 14 s on 16 vCPUs (AMD EPYC).", "HSE06 relaxation of the unit cell in our DFT code, with starts or steps proposed by the learned potential PET-MAD, 2 runs (4 atoms): 23 to 28 s each on 8 vCPUs (AMD EPYC).", "HSE06 single points in our DFT code, with a search for lower electronic states (60 atoms): 17 s on one H200.", "r²SCAN relaxation of the unit cell in our DFT code, with starts or steps proposed by the learned potential PET-MAD, and its Berry phases, 2 runs (4 atoms): 27 to 34 s each on 8 vCPUs (AMD EPYC).", "r²SCAN relaxations and elastic bands of a clean wall in our DFT code, with starts or steps proposed by the learned potential PET-MAD (60 atoms): 249 s on 16 vCPUs (AMD EPYC).", "r²SCAN single points in our DFT code, with a search for lower electronic states (60 atoms): 30 s on 16 vCPUs (Intel Xeon).", "PBEsol relaxation of the unit cell in our DFT code, with starts or steps proposed by the learned potential PET-MAD, and its Berry phases, 2 runs (4 atoms): 21 s each on 8 vCPUs (AMD EPYC).", "PBEsol relaxations and elastic bands of a clean wall in our DFT code, with starts or steps proposed by the learned potential PET-MAD (60 atoms): 224 s on 16 vCPUs (AMD EPYC).", "PBEsol single points in our DFT code, with a search for lower electronic states (60 atoms): 12 s on 16 vCPUs (AMD EPYC)."]}